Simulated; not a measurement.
{"formula": "Y2PCl2", "space_group": "P-3m1", "property": "relaxed structure and formation energy", "method": {"name": "r²SCAN+rVV10", "program": "dft", "known_error": "On layered crystals in our tests, it missed measured formation enthalpies by 0.08 eV per atom and volumes by 1.9% on average. Its competing phases and elements may have used any of our builds. Put on one zero, their energies agreed within 0.13 meV per atom in nine of ten, but about one magnetic run in fifty ended in another state."}, "notes": ["The hull is built from a list of measured and predicted phases of these elements, in the same method. Most of those were relaxed by a learned potential and then loosely by DFT, which in a few left the potential's cell as it was.", "In our tests the cohesive energies of 22 transition metals missed by 0.4 eV per atom on average, and a compound carries its elements' errors in proportion.", "The states at the Fermi level are averaged over about 0.1 eV.", "Our list of phases has no other structure of this formula, so none was compared."], "values": {"formation_energy_eV_per_atom": -2.301, "energy_above_hull_meV_per_atom": 0, "cohesive_energy_eV_per_atom": 5.27, "band_gap_eV": 0.0, "states_at_fermi_level_per_eV_per_atom": 0.24, "unenhanced_sommerfeld_coefficient_mJ_per_K2_per_mol_of_atoms": 0.57, "density_g_per_cm3": 3.76, "volume_Å3_per_atom": 24.73, "magnetic_order": "none", "dimensions_of_bonding": 2, "is_polar": false, "nearest_neighbours_Å": {"Y–P": 2.74, "Y–Cl": 2.79}, "neighbours": {"Y": "3 P at 2.74 Å and 3 Cl at 2.79 Å [YP₃Cl₃ octahedron]", "P": "6 Y at 2.74 Å", "Cl": "3 Y at 2.79 Å"}, "shortest_distances_of_other_pairs_Å": {"Y–Y": 3.83}, "lowest_mixture_of_other_formulas": [{"formula": "Y6P5Cl", "space_group": "C2/m", "share_of_atoms": 0.48, "formation_energy_eV_per_atom": -1.945, "structure_is_from": "Alexandria"}, {"formula": "YCl3", "space_group": "Cmcm", "share_of_atoms": 0.32, "formation_energy_eV_per_atom": -2.705, "structure_is_from": "our own calculations"}, {"formula": "Y2Cl3", "space_group": "C2/m", "share_of_atoms": 0.2, "formation_energy_eV_per_atom": -2.239, "structure_is_from": "the Materials Project"}], "energy_above_that_mixture_meV_per_atom": -55}, "structure": {"cell": {"a": 3.932, "c": 9.236}, "sites": [["Y", "2d", "1/3", "2/3", 0.1669], ["P", "1a", 0, 0, 0], ["Cl", "2d", "1/3", "2/3", 0.6572]], "relaxed_in": "r²SCAN+rVV10", "before_relaxation": {"source": "a calculated one from the Alexandria database", "space_group": "P-3m1", "cell": {"a": 3.958, "c": 9.972}, "sites": [["Y", "2d", "1/3", "2/3", 0.1546], ["P", "1a", 0, 0, 0], ["Cl", "2d", "1/3", "2/3", 0.6806]]}}, "notes_on_the_results": {"notes": ["DFT reaches this structure both by itself and after a learned potential has taken the relaxation's first steps. No distortion of lower symmetry was looked for, except any that an order of spins or orbitals brings, so the crystal may be unstable against one.", "Through its 3 P and 3 Cl, Y shares edges with 9 Y, and corners with 3 Y (Y–P–Y 180°).", "The strongest bonds, judged by their lengths, form layers, and the shortest contact between those is Cl–Cl at 3.69 Å.", "The formation energy is relative to hcp Y (ferromagnetic in r²SCAN+rVV10, unlike the real metal; the moments lower that metal by about 40 meV per Y atom), black P (measured enthalpies usually start from red P or else from white P, which lies higher) and Cl₂ molecules.", "The YCl₃ in the mixture lies 29 meV per atom below a measured form, which is in space group C2/m (COD 1528118).", "No lower state came from starting with parallel spins."]}, "run_times": {"relaxation_and_ground_state": ["The learned potential PET-MAD, first guess at the structure, which DFT may not use (5 atoms): 15 s on 4 vCPUs (AMD EPYC).", "r²SCAN+rVV10 single point, 5 runs (5 atoms): from 8 s (243 k-points, light settings) to 12 s (243 k-points, spin-polarised, light settings) on 4 vCPUs (Intel Xeon), summing to 52 s.", "r²SCAN+rVV10 relaxation, 2 runs (5 atoms): 6 s (882 k-points, 5 steps) and 12 s (400 k-points, 7 steps) on 16 vCPUs.", "r²SCAN+rVV10 relaxation, 2 runs (5 atoms, 144 k-points): 8 s (2 steps) and 13 s (5 steps) on 4 vCPUs (Intel Xeon).", "r²SCAN+rVV10 single point with band energies (5 atoms, 450 k-points, bands at 235 k-points): 5 s on 16 vCPUs (AMD EPYC).", "Together these used 12 vCPU-minutes."]}}